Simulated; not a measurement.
{"formula": "Ba3Tm2OsO9", "space_group": "P-3m1", "property": "relaxed structure and formation energy", "method": {"name": "r²SCAN", "program": "our DFT code", "known_error": "On compounds of trivalent lanthanides with 4f in the core in our tests, it missed measured volumes by 1.5% and five formation enthalpies by 0.1 eV per atom on average. Its competing phases and elements may have used any of our builds. Put on one zero, their energies agreed within 0.13 meV per atom in nine of ten, but about one magnetic run in fifty ended in another state."}, "notes": ["A learned potential took the relaxation's first steps, and DFT finished it. No distortion of lower symmetry was looked for, except any that an order of spins or orbitals brings, so the crystal may be unstable against one.", "The values with spin–orbit coupling rest on a further run, with no atom moved and the spins started along c. All the others leave it out. The coupling's change in the states at the Fermi level is from a coarse mesh of k-points, which in our tests left it up to 0.06 per eV per atom off.", "The hull is built from a list of measured and predicted phases of these elements, in the same method. Most of those were relaxed by a learned potential and then loosely by DFT, which in a few left the potential's cell as it was.", "The states at the Fermi level are averaged over about 0.1 eV.", "A label such as Ba1 counts that element's sites, in the structure's order.", "The formation energy is relative to bcc Ba, hcp Tm (taken without spin, though weak 5d moments would lower that metal by about 25 meV per atom in r²SCAN with 4f frozen), hcp Os and O₂ molecules.", "Our list of phases has no other structure of this formula, so none was compared.", "Tm is calculated as trivalent, with its 4f electrons held in the core, so their moment and levels are left out. Its PAW file is pslibrary's, regenerated with an added f projector that was set by agreement with VASP.", "Holding 4f in the core leaves false steps in formation energy from one lanthanide to the next. In our tests against measurement, and relative to La₂O₃, the sesquioxides in plain r²SCAN are bound too weakly by 0.4 eV for each Pr, 0.25 for Nd and 0.1 for Sm, and too strongly by up to 0.1 for Tb to Er and 0.2 for Tm. Gd's and Lu's, with 4f in the valence, are 0.15 and 0.2 too weak on that scale. The steps are smaller in alloys. The energy above the hull mostly cancels these steps. A frozen 4f shell overstates the lanthanides' contraction.", "Without a U, r²SCAN can turn an insulating oxide or halide with moments into a metal.", "Its values with spin–orbit coupling are our DFT code's without it, plus the changes that VASP finds in r²SCAN, since our DFT code can't add it with our PAW files that hold 4f electrons in the core.", "The magnetic orders were compared without spin–orbit coupling, which is strong on Os, and can change which is lowest.", "r²SCAN can give a metal moments that are too large, or that the real one lacks, and can choose the wrong order."], "caution": "Some of these results are doubtful; see the notes after them.", "structure": {"cell": {"a": 5.961, "c": 7.282}, "sites": [["Ba", "1a", 0, 0, 0], ["Ba", "2d", "1/3", "2/3", 0.3179], ["Tm", "2d", "1/3", "2/3", 0.8309], ["Os", "1b", 0, 0, 0.5], ["O", "3e", 0.5, 0, 0], ["O", "6i", 0.1535, 0.8465, 0.6503]], "relaxed_in": "r²SCAN", "before_relaxation": {"source": "a guess, made by putting other elements into another crystal's structure, and relaxing or resizing it with learned potentials", "space_group": "P-3m1", "cell": {"a": 5.967, "c": 7.306}, "sites": [["Ba", "1a", 0, 0, 0], ["Ba", "2d", "1/3", "2/3", 0.3181], ["Tm", "2d", "1/3", "2/3", 0.8312], ["Os", "1b", 0, 0, 0.5], ["O", "3e", 0.5, 0, 0], ["O", "6i", 0.1537, 0.8463, 0.6507]]}}, "values": {"formation_energy_eV_per_atom": -2.971, "energy_above_hull_meV_per_atom": 0, "band_gap_eV": 0.0, "states_at_fermi_level_per_eV_per_atom": 0.38, "unenhanced_sommerfeld_coefficient_mJ_per_K2_per_mol_of_atoms": 0.89, "density_g_per_cm3": 8.03, "volume_Å3_per_atom": 14.94, "magnetic_order_without_4f_moments": "ferromagnetic", "kind_of_order_is_decided_in_this_method": false, "net_moment_without_4f_moments_μB_per_formula_unit": 2.0, "formation_energy_with_spin_orbit_eV_per_atom": -2.966, "band_gap_with_spin_orbit_eV": 0.0, "states_at_fermi_level_with_spin_orbit_per_eV_per_atom": 0.19, "dimensions_of_bonding": 3, "is_polar": false, "nearest_neighbours_Å": {"Os–O": 1.93, "Tm–O": 2.12, "Ba–O": 2.88}, "neighbours": {"Ba1": "12 O (6 at 2.98 and 6 at 3.00 Å) [BaO₁₂ cuboctahedron]", "Ba2": "12 O (3 at 2.88, 6 at 2.99 and 3 at 3.05 Å) [BaO₁₂ cuboctahedron]", "Tm": "6 O (3 at 2.12 and 3 at 2.28 Å) [TmO₆ octahedron]", "Os": "6 O at 1.93 Å [OsO₆ octahedron]", "O1": "2 Tm at 2.12 Å (180° apart) and 4 Ba (2 at 2.88 and 2 at 2.98 Å)", "O2": "1 Os at 1.93 Å, 1 Tm at 2.28 Å and 4 Ba (2 at 2.99, 1 at 3.00 and 1 at 3.05 Å)"}, "shortest_distances_of_other_pairs_Å": {"Ba–Tm": 3.55, "Ba–Os": 3.64}, "lowest_mixture_of_other_formulas": [{"formula": "Ba11Os4O24", "space_group": "I4_1/a", "share_of_atoms": 0.433, "formation_energy_eV_per_atom": -2.364, "structure_is_from": "the Materials Project"}, {"formula": "BaTm2O4", "space_group": "Pnma", "share_of_atoms": 0.233, "formation_energy_eV_per_atom": -3.683, "structure_is_from": "the Materials Project"}, {"formula": "Ba2TmOsO6", "space_group": "Fm-3m", "share_of_atoms": 0.222, "formation_energy_eV_per_atom": -2.823, "structure_is_by_analogy": true}, {"formula": "Tm2O3", "space_group": "Ia-3", "share_of_atoms": 0.111, "formation_energy_eV_per_atom": -4.015, "structure_is_from": "the Materials Project"}], "energy_above_that_mixture_meV_per_atom": -14}, "notes_on_the_results": {"notes": ["Through its 12 O, Ba1 shares faces with 6 Ba, 6 Tm and 2 Os, and corners with 12 Ba. Through its 12 O, Ba2 shares faces with 6 Ba, 5 Tm and 3 Os, and corners with 12 Ba. Through its 6 O, Tm shares faces with 8 Ba, and corners with 3 Tm (Tm–O–Tm 180°) and 3 Os. Through its 6 O, Os shares faces with 8 Ba, and corners with 6 Tm.", "The relaxed crystal is itself among the listed phases, one built by analogy with a form of Ba₃Lu₂MoO₉.", "The magnetic order is undecided, since the lowest states are too close to rank with confidence.", "The Os ions lie on a symmetry axis and, by a rough count from the net moment, may have their d level partly filled. Uniform strains that split it led to no clearly lower state, but no run started from a Jahn–Teller distortion that alternates from ion to ion. So r²SCAN could have missed a gap that needs such a distortion, or an order of the orbitals or charges.", "Its Fermi level lies about 0.5 eV above a gap of about 0.4 eV, with 2 electrons between them for every 15 atoms, and about 0.2 eV below a gap of about 0.5 eV, with 1 hole between them for every 15 atoms."]}, "run_times": {"relaxation_and_ground_state": ["The learned potential PET-OMat, first guess at the structure, which DFT may not use (15 atoms): 14 s on 4 vCPUs (AMD EPYC).", "Our DFT code, r²SCAN single point, 4 runs (15 atoms): from 14 s (144 k-points, light settings) to 23 s (144 k-points, spin-polarised, light settings) on 4 vCPUs (Intel Xeon), summing to 74 s.", "Our DFT code, r²SCAN single point, 12 runs (spin-polarised): from 5 s (15 atoms, 240 k-points, light settings) to 3.7 min (30 atoms, 288 k-points) on 16 vCPUs, summing to 9.8 min.", "Our DFT code, r²SCAN relaxation, 3 runs (spin-polarised): from 27 s (15 atoms, 240 k-points, 5 steps) to 2.6 min (60 atoms, 50 k-points, 7 steps) on 16 vCPUs (Intel Xeon), summing to 5.1 min.", "Our DFT code, r²SCAN single point with band energies, 3 runs (15 atoms, 576 k-points, spin-polarised): from 26 s (bands at 6 k-points) to 44 s (bands at 32 k-points) on 16 vCPUs (Intel Xeon), summing to 1.9 min."]}}